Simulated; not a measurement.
{"formula": "PdPt3In2Te6", "space_group": "P-3m1", "property": "Bader charges", "method": {"name": "r²SCAN+rVV10, with Bader's analysis of the density", "program": "our DFT code", "known_error": "In our tests on over 100 crystals, our DFT code's and VASP's mean charges of an element differed by 0.01 e in the median, and by about 0.3 e at most, in perchlorates, where our DFT code's match a calculation with all the electrons."}, "notes": ["A Bader charge is not an oxidation state: in a salt it's usually smaller, and in an alloy it also counts how the atoms share the space.", "Our own script averages the atoms' charges, and gives any maximum of the density on a bond between two like atoms of a non-metal or metalloid to those atoms.", "Electrons between the atoms, as in an electride, count as an atom's unless the density has a maximum there.", "The values leave out spin–orbit coupling."], "values": {"mean_charges_e": {"Pd": -0.13, "Pt": -0.63, "In": 0.73, "Te": 0.09}, "mean_basin_volumes_Å3": {"Pd": 18.7, "Pt": 22.4, "In": 21.4, "Te": 27.7}}, "structure": {"cell": {"a": 7.971, "c": 5.359}, "sites": [["Pd", "1a", 0, 0, 0], ["Pt", "3e", 0.5, 0, 0], ["In", "2d", "1/3", "2/3", 0.3034], ["Te", "6i", 0.1721, 0.8279, 0.7458]], "relaxed_in": "r²SCAN+rVV10", "starting_structure": "a calculated one from the Open Quantum Materials Database"}, "ground_state": {"method": "r²SCAN+rVV10", "program": "our DFT code", "energy_above_hull_meV_per_atom": 0, "magnetic_order": "none"}, "run_times": {"this_property": ["Our DFT code, r²SCAN+rVV10 single point with Bader charges (12 atoms, 432 k-points): 14 s on 16 vCPUs (AMD EPYC)."]}}